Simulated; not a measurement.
{"formula": "Bi2GeTe4", "space_group": "R-3m", "property": "relaxed structure and formation energy", "method": {"name": "r²SCAN+rVV10", "program": "dft", "known_error": "On layered crystals in our tests, it missed measured formation enthalpies by 0.08 eV per atom and volumes by 1.9% on average. Its competing phases and elements may have used one too. Put on one zero, their energies agreed within 0.13 meV per atom in nine of ten, but about one magnetic run in fifty ended in another state."}, "notes": ["A learned potential took the relaxation's first steps, and DFT finished it. No distortion of lower symmetry was looked for, except any that an order of spins or orbitals brings, so the crystal may be unstable against one.", "The hull is built from a list of measured and predicted phases of these elements, in the same method. Most of those were relaxed by a learned potential and then loosely by DFT, which in a few left the potential's cell as it was.", "Without spin–orbit coupling, which lowers free atoms of Tl, Pb, Bi and Po, the cohesive energy is too high.", "A label such as Te1 counts that element's sites, in the structure's order.", "The formation energy is relative to rhombohedral Bi, diamond Ge and trigonal Te.", "Our list of phases has no other structure of this formula, so none was compared.", "Without spin–orbit coupling, the gap in r²SCAN+rVV10 of a compound of Pb, Bi or Po can be far wider than the real one, as it is in PbTe and Bi₂Te₃.", "With spin–orbit coupling a gap in r²SCAN+rVV10 is usually too narrow, so it needn't be nearer the real one than the gap without."], "structure": {"cell": {"a": 4.335, "c": 41.922}, "sites": [["Bi", "6c", 0, 0, 0.4225], ["Ge", "3a", 0, 0, 0], ["Te", "6c", 0, 0, 0.1308], ["Te", "6c", 0, 0, 0.294]], "relaxed_in": "r²SCAN+rVV10", "before_relaxation": {"source": "a calculated one from the Materials Project", "space_group": "R-3m", "cell": {"a": 4.359, "c": 42.797}, "sites": [["Bi", "6c", 0, 0, 0.4213], ["Ge", "3a", 0, 0, 0], ["Te", "6c", 0, 0, 0.1286], ["Te", "6c", 0, 0, 0.2945]]}}, "values": {"formation_energy_eV_per_atom": -0.196, "energy_above_hull_meV_per_atom": 22, "cohesive_energy_eV_per_atom": 2.93, "band_gap_eV": 0.79, "gap_is_direct": false, "least_direct_gap_eV": 0.87, "density_g_per_cm3": 7.31, "volume_Å3_per_atom": 32.49, "magnetic_order": "none", "formation_energy_with_spin_orbit_eV_per_atom": -0.139, "band_gap_with_spin_orbit_eV": 0.0, "states_at_fermi_level_with_spin_orbit_per_eV_per_atom": null, "dimensions_of_bonding": 2, "is_polar": false, "nearest_neighbours_Å": {"Ge–Te": 3.0, "Bi–Te": 3.05}, "neighbours": {"Bi": "6 Te (3 at 3.05 and 3 at 3.26 Å) [BiTe₆ octahedron, angles 83 to 93°]", "Ge": "6 Te at 3.00 Å [GeTe₆ octahedron]", "Te1": "3 Bi at 3.05 Å", "Te2": "3 Ge at 3.00 Å and 3 Bi at 3.26 Å"}, "lowest_mixture_of_other_formulas": [{"formula": "Bi2Te3", "space_group": "R-3m", "share_of_atoms": 0.476, "formation_energy_eV_per_atom": -0.268, "structure_is_from": "the Materials Project"}, {"formula": "BiGeTe3", "space_group": "P-31m", "share_of_atoms": 0.476, "formation_energy_eV_per_atom": -0.189, "structure_is_by_analogy": true}, {"formula": "Ge", "share_of_atoms": 0.048}], "energy_above_that_mixture_meV_per_atom": 22}, "measured": ["Measured: band gap 0.19 eV (trigonal).", "Measured: band gap 0.18 eV.", "Measured: density 7.54 g/cm³ (hexagonal).", "Measured: density 7.512 g/cm³ (trigonal, X-ray density).", "Measured: formation enthalpy -149.8 kJ/mol (powder, 298 K, EMF of concentration cells).", "Measured: formation enthalpy -149.8 kJ/mol (298 K, EMF).", "Measured: optical gap 0.23 eV (298 K).", "Measured: volume 29.61 Å³/atom (diffraction)."], "notes_on_the_results": {"notes": ["The values with spin–orbit coupling rest on a further run, with no atom moved. All the others leave it out. In our tests on four compounds of Pb, formation energies lay 0.12 eV per atom below measured enthalpies on average without the coupling, and 0.03 below with it. Its states at the Fermi level have no value with spin–orbit coupling, since the mesh of k-points doesn't resolve so few.", "Through its 6 Te, Bi shares edges with 6 Bi and 3 Ge, and corners with 3 Ge. Through its 6 Te, Ge shares edges with 6 Bi and 6 Ge, and corners with 6 Bi.", "The strongest bonds, judged by their lengths, form layers, and the shortest contact between those is Te–Te at 3.92 Å.", "The relaxed crystal is itself among the listed phases, one from the Materials Project, and the Materials Project or the COD lists a sample in its space group.", "No moments survive from a start with parallel spins.", "The band gap is indirect, from the zone-boundary point k = (0, 0, 1.5) to a point near k = (0, 0.07, 0.37). At their nearest, the two edges' k-points lie 0.20 Å⁻¹ apart. The least direct gap lies at the zone-boundary point k = (0, 0, 1.5). Here k is in the reciprocal axes of the conventional cell.", "With spin–orbit coupling any gap is at most 0.04 eV."]}, "run_times": {"relaxation_and_ground_state": ["r²SCAN+rVV10 single point, 2 runs (7 atoms): 4 s (64 k-points) and 17 s (49 k-points, spin-polarised) on 4 vCPUs.", "r²SCAN+rVV10 relaxation, 2 runs (7 atoms, 7 steps): 17 s (196 k-points) and 20 s (49 k-points) on 4 vCPUs (Intel Xeon).", "r²SCAN+rVV10 single point with band energies (7 atoms, 98 k-points, bands at 89 k-points): 5 s on 16 vCPUs (AMD EPYC).", "r²SCAN+rVV10 single point with band energies, 2 runs (7 atoms, 98 k-points): 9 s (bands at 50 k-points) and 20 s (bands at 11 k-points) on 4 vCPUs (AMD EPYC).", "r²SCAN+rVV10+SOC single point with band energies (7 atoms, 64 k-points, bands at 9 k-points): 28 s on 4 vCPUs (Intel Xeon Platinum 8488C).", "r²SCAN+rVV10+SOC single point with density of states (7 atoms, 100 k-points, 800-point k-mesh for the density of states): 2.4 min on 4 vCPUs (Intel Xeon 6975P-C).", "Together these used 19 vCPU-minutes."]}}